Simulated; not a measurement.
{"formula": "PtSe", "space_group": "P4_2/mmc", "property": "Raman spectrum", "method": {"name": "harmonic modes at Γ, from force constants, Born charges and Raman tensors by perturbation theory in r²SCAN, with Placzek's formula for a powder's areas at 532 nm and 300 K, off resonance", "program": "The DFT code, with our own scripts for the modes, their symmetries and their areas", "known_error": "In our tests on 40 insulators, half of 110 measured Raman lines were met within 1.4%, and nine in ten within 7%."}, "notes": ["Strongest means of largest area. Widths aren't calculated, and a narrow line may stand taller.", "Only a few kinds of bond are examined in naming a mode's motion, so it may also stretch others.", "The values leave out spin–orbit coupling.", "The remaining notes are on the crystal's structure and ground state.", "The ground state's two gaps alone don't show whether spin–orbit coupling has inverted the bands."], "caution": "Some of these results are doubtful; see the notes after them.", "structure": {"cell": {"a": 3.669, "c": 6.432}, "sites": [["Pt", "2c", 0, 0.5, 0], ["Se", "2e", 0, 0, 0.25]], "relaxed_in": "r²SCAN", "starting_structure": "a calculated one, made by putting other elements into a structure from the Materials Project or the Crystallography Open Database and relaxing it with the learned potential PET-OMat"}, "values": {"lines_allowed_by_symmetry": 2, "strongest_line_cm-1": null, "strongest_line_percent_of_area": null, "strongest_line_efficiency_1e-9_per_cm_per_sr": null, "total_efficiency_1e-9_per_cm_per_sr": null, "lines": [{"frequency_cm-1": 192, "symmetry": "Eg", "area_percent_of_strongest": null, "kinetic_energy_and_motion": "Se 100%"}, {"frequency_cm-1": 286, "symmetry": "B1g", "area_percent_of_strongest": null, "kinetic_energy_and_motion": "Se 100%; stretches Pt–Se"}], "optical_modes_by_where_symmetry_allows_them": {"Raman": "B1g + Eg", "infrared": "A2u + 2Eu", "neither Raman nor infrared": "B2u"}, "mean_electronic_permittivity": 14.23}, "ground_state": {"method": "r²SCAN", "program": "dft", "energy_above_hull_meV_per_atom": 17, "magnetic_order": "none"}, "notes_on_the_results": {"notes": ["In r²SCAN the crystal has almost no gap, so any laser would be in resonance.", "In r²SCAN the least direct gap is only 0.35 eV, under our limit of 0.7 eV, below which a response of third order depends strongly on the gap, and may not be converged. So the lines' areas are unsettled, and nothing that rests on them counts as a value.", "By the unsettled areas, the line of largest area, at 192 cm⁻¹ and of symmetry Eg, has an efficiency of 2244 × 10⁻⁹ per cm and steradian, and 99% of the area of all the lines. Together, they have 2262 × 10⁻⁹ per cm and steradian.", "With a least direct gap of only 0.35 eV in r²SCAN, the Raman strengths are rough, and in our test a gap of 1.2 eV gave ZnO the wrong strongest line. They grow fast as a gap narrows, so any error in the gap shows in them, and a laser of 2.33 eV that is near the real gap, or above it, gives other strengths, by resonance.", "A separate calculation of its harmonic spectrum, by frozen waves, found no imaginary mode at its own wavevectors.", "The remaining notes are on the crystal's structure and ground state.", "In r²SCAN, a gap as narrow as this crystal's is often half the real one, or less."]}, "run_times": {"this_property": ["r²SCAN DFPT Γ-point phonons, permittivity and Born charges with their ground state (4 atoms, 392 k-points, further k-points of its own for the field's response): 27 s on 16 vCPUs (AMD EPYC).", "r²SCAN DFPT Raman tensors and χ⁽²⁾ with their ground state (4 atoms, 144 k-points, 1,008-point k-mesh for the density and further k-points of its own for the field's response): 2.7 min on 16 vCPUs (AMD EPYC).", "Together these used 50 vCPU-minutes."]}}